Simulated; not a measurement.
{"formula": "VCuZnAl", "space_group": "P4mm", "property": "magnetic moments under pressure", "method": {"name": "r²SCAN, from cells of slightly less and more volume with the shape and atoms relaxed, at 0 K", "program": "dft", "known_error": "In our tests of r²SCAN on three strongly magnetic metals, the net moment's fall with pressure was within 12% of the measured one in two of them, but three times too small in YFe₂, and in 29 crystals whose d ln m/d ln V was 1 or more, another meta-GGA found no magnetic order in half, and typically differed by a factor of two in the rest."}, "caution": "The crystal's structure or ground state is in some doubt; see the notes after the results.", "values": {"log_moment_slope_with_log_volume": 2.51, "hydrostatic_bulk_modulus_GPa": 125}, "structure": {"cell": {"a": 2.707, "c": 7.321}, "sites": [["V", "1a", 0, 0, 0], ["Cu", "1a", 0, 0, 0.4996], ["Zn", "1b", 0.5, 0.5, 0.7338], ["Al", "1b", 0.5, 0.5, 0.2674]], "relaxed_in": "r²SCAN", "starting_structure": "a calculated one from the Alexandria database"}, "ground_state": {"method": "r²SCAN", "program": "dft", "energy_above_hull_meV_per_atom": 34, "magnetic_order": "antiferromagnetic"}, "notes_on_the_results": {"notes": ["With 2% less and more volume (steps of 0.02 in ln V), and the shape and atoms relaxed, in the same magnetic order, the pressure changes by +2.62 and −2.39 GPa, which is a bulk modulus of 125 GPa. Each 1% of volume changes a by 0.39% and c by 0.22%.", "The integral of the spin density's size, which is 0.50 μB per atom, changes by −5.13% when squeezed and by +4.92% when stretched, so d ln m/d ln V is 2.51.", "The remaining notes are on the crystal's structure and ground state.", "Only some starts reach its moments, and DFT often gives such a metal moments that the real one lacks, so this one's may not be real."]}, "run_times": {"this_property": ["r²SCAN relaxation in a fixed cell, 7 runs (8 atoms, 810 k-points, spin-polarised): from 5 s (1 step) to 23 s (4 steps) on 16 vCPUs, summing to 97 s."]}}